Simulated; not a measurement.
{"formula": "Ca3V2O8", "space_group": "R-3m", "property": "orbital make-up of the electronic states", "method": {"name": "r²SCAN, with Löwdin's projections of the states", "program": "our DFT code", "known_error": "In our tests on 61 crystals, our DFT code and VASP agreed within 0.05 eV on a centre and 1 point on a share nine times in ten, but another choice of orbitals often changes a share by 10 to 60% of itself, and typically moves a centre by 0.1 eV, or by 0.3 for an early metal's d and 0.7 for a metal's p."}, "notes": ["Our DFT code projects the states on free atoms' orbitals, made orthogonal by Löwdin's method, and our own script averages over energy, so counts and shares are approximate.", "A shell's centre is the mean energy of the middle 80% of its filled states, over all its element's atoms, and its marks are the means around their 10% and 90% points. Its count includes its share of the bonds, so a formally empty shell has one too.", "What a shell has below the lowest energy that is counted, as in the 2s bands of N, O and F, is left out, so its count can be short.", "Energies are from the valence-band top, and states are counted down to −12 eV. A shell may have gaps between its marks, so its centre is a mean and needn't be a level. Weight in a distant band can pull a mark far out, and the centre too.", "The shares of the highest filled and the lowest empty state are means over any states that are degenerate with them. Those within 0.3 eV can differ, since a flatter band nearby can outweigh that state.", "The rest of the states lies in shells that aren't named, such as most elements' outer s, or in no orbital, as between the atoms. Most metals' empty p shells aren't projected on, so their neighbours' counts and shares take in part of that weight.", "The empty d shell of Ca is projected on for the shares, and not for the counts.", "The d shell of Ca is wide enough to take in part of the neighbours' states, so its weight in the filled states can be too high.", "The remaining notes are on the crystal's structure and ground state.", "In our tests on thirteen oxides of pentavalent V, the gap in r²SCAN was from 13% narrower than the measured one to 30% wider, and more often wider."], "values": {"filled_shells": {"V 3d": {"electrons_per_atom": 3.0, "centre_eV": -3.03, "lower_mark_eV": -3.7, "upper_mark_eV": -2.0}, "O 2p": {"electrons_per_atom": 5.0, "centre_eV": -1.92, "lower_mark_eV": -3.5, "upper_mark_eV": -0.4}}, "shares_within_0.3_eV_of_the_valence_band_top_percent": {"O 2p": 98, "Ca 3d": 1, "the rest": 1}, "shares_within_0.3_eV_of_the_conduction_band_bottom_percent": {"V 3d": 69, "O 2p": 21, "Ca 3d": 5, "the rest": 5}, "shares_of_the_highest_filled_state_percent": {"O 2p": 99, "the rest": 1}, "shares_of_the_lowest_empty_state_percent": {"V 3d": 70, "O 2p": 16, "Ca 3d": 9, "the rest": 6}}, "structure": {"cell": {"a": 5.523, "c": 18.821}, "sites": [["Ca", "3a", 0, 0, 0], ["Ca", "6c", 0, 0, 0.1962], ["V", "6c", 0, 0, 0.4038], ["O", "6c", 0, 0, 0.3145], ["O", "18h", 0.1642, 0.8358, 0.1005]], "relaxed_in": "r²SCAN", "starting_structure": "a calculated one from the Materials Project"}, "ground_state": {"method": "r²SCAN", "program": "our DFT code", "energy_above_hull_meV_per_atom": 2, "magnetic_order": "none"}, "run_times": {"this_property": ["Our DFT code, r²SCAN single point with density of states, 2 runs (13 atoms, 6×6×6 k-mesh, 12×12×12 k-mesh for the density of states): 11 to 12 s each on 16 vCPUs (AMD EPYC).", "Of these, the runs added for the analysis of the shells (methods run: r²SCAN) used 2.9 vCPU-minutes.", "Of these, the runs added for the analysis of the band edges (methods run: r²SCAN) used 3.2 vCPU-minutes.", "A calculation may also rest on runs that weren't added for it."]}}